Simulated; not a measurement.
{"property": "adsorption energy", "adsorbate": "SiMe3(OH)", "adsorbate_name": "hydroxytrimethylsilane", "adsorbate_formula": "C3H10OSi", "surface": "bare Cu(111)", "series": ["Adsorption of trimethylsilyl compounds, Me3SiX, on bare Cu(111), changing the group X", "Adsorption of SiMe3(OH) on the close-packed faces of bare metals, changing the metal", "Adsorption of SiMe3(OH) on the metals, nitrides and oxides that meet in selective deposition, changing the surface"], "definition": "The energy of the slab with one adsorbate, less those of the relaxed clean slab and the free adsorbate, so that a negative one means binding. It has no zero-point, thermal or spin–orbit term.", "method": "Plane-wave PAW DFT, with a dipole correction and Gaussian smearing of 0.2 eV, extrapolated to none. r²SCAN+rVV10 relaxed the slabs at a cutoff of 570 eV with a shifted 2×2 mesh, and their energies are single points with a shifted 4×4 mesh. rev-vdW-DF2 and vdW-DF2 each relaxed the lowest structure and its references again, with no search of its own (so a looser form may be lower in it) and with the slab scaled to its own lattice, at 510 eV (570 for vdW-DF2). The free adsorbate is in a box, at Γ with 0.01 eV of smearing, relaxed from a conformer that the learned potential OrbMol chose. The DFT code's cutoffs are the middle of a smooth edge, and its single points have its search for lower electronic states. The slab's runs have no spin.", "slab": "The slab was cut from the bulk crystal, with 4 atomic layers. The lowest 2 are held at the bulk's places. Its cell has 64 Cu, and one adsorbate on one side, which is 1.14 per nm².", "search": "The learned potential PET-MAD with D3 and another learned potential proposed poses from 240 starts and 48 further moves. DFT took a few steps in 10 trials, and went on to relax 5. The search was for the whole molecule, and didn't look for its reactions, whose products may lie much lower. Starts were put in contact, so a barrier may lie between the gas and a structure here.", "known_errors": "Against 16 measured energies of NH₃ and small organic molecules on Cu, Ag, Au and Pt, r²SCAN+rVV10 failed our check. It missed them by 0.22 eV on average (31% of their mean), always binding too strongly, and changes between like cases by 0.22 eV (42%). The other methods' errors in the energies were 11% in rev-vdW-DF2, 34% in vdW-DF2 and 55% in RPBE (4 cases). None of those adsorbates had Si. Against the RPA on its own structures, on Cu, Ru, Mo and TiN, r²SCAN+rVV10 bound molecules more strongly by 0.42 eV on average (44%, in 38 cases), and atoms and radicals by 0.45 eV (12%, in 17). rev-vdW-DF2 did so by 21% and 13%. In 70 random cases, two searches that were at least as thorough as this one differed by over 0.05 eV in five (by up to 1.2 eV, or about 50%), and in a sixth only one of them found a minimum with the molecule whole. So a lower structure is missed in a few per cent or more. In 25 cases, 1.3 to 2 times the area moved the energy by 0.02 eV on average (1%), and 0.19 at most. On ten metallic faces two more held layers moved CO's and O's energies by 0.06 eV on average (2%), and by 0.13 at most.", "adsorption_energy_eV": {"r²SCAN+rVV10": -0.74, "rev-vdW-DF2": -0.56, "vdW-DF2": -0.46}, "agreement": "The 3 functionals agree on the sign. They span 0.28 eV, or 38% of r²SCAN+rVV10's value.", "log10_of_the_desorption_rate_per_s": {"about": "Only an estimate, which takes the binding energy for the barrier. Its prefactor of 1e16 per second is assumed, and could be off by two or three powers of ten. Each 0.1 eV of error in the energy is about another, and r²SCAN+rVV10 mostly binds too strongly, so the true rate is probably higher, and may lie outside the range. A reaction may come first.", "150 °C": {"r²SCAN+rVV10": 7, "range_over_the_functionals": [7, 11]}, "300 °C": {"r²SCAN+rVV10": 9, "range_over_the_functionals": [9, 12]}}, "in_r²SCAN+rVV10": {"geometry": {"about": "A bond here is a distance within 0.4 Å of the sum of two covalent radii, or 0.3 Å with H.", "binding": "Its O is bonded to 1 Cu of the surface.", "bonds_to_the_surface": {"adsorbate O (which had bonds to 1 H and 1 Si) to surface Cu": {"ang": [2.16], "bond_index_ICOBI": [0.11]}}, "height_of_its_lowest_O_over_the_outermost_Cu_ang": 2.26, "its_most_changed_bonds_free_and_adsorbed_ang": {"Si–O": [[1.657, 1.692]]}, "angles_free_and_adsorbed_deg": {"at its bonded O": [[117.7], [116.3]]}, "largest_move_in_the_slab_but_for_H_ang": {"Cu": 0.11}, "shortest_distance_to_its_periodic_images_ang": 5.27}, "parts_of_the_energy_eV": {"straining_the_slab": 0.04, "straining_the_adsorbate": 0.04, "between_its_periodic_images_without_the_slab": 0.0, "joining_the_two_in_those_shapes": -0.82}, "rVV10's_term_within_the_whole_eV": -0.39, "bader_charges_e": {"net_on_the_adsorbate's_atoms": -0.02, "at_its_closest_bonds_before_and_after": {"adsorbate O (which had bonds to 1 H and 1 Si)": [-1.43, -1.43], "surface Cu": [-0.03, 0.16]}}, "dipole_of_the_free_adsorbate_debye": 1.27, "work_function_clean_and_covered_eV": [4.93, 3.83], "d_band_centre_of_the_clean_site_from_the_fermi_level_eV": {"Cu": -2.61}, "structure": {"about": "In Å, from the slab's nearest atom, with z along the outward normal.", "cell_ang": [[10.07, 0.0, 0.0], [-5.035, 8.721, 0.0], [0.0, 0.0, 27.0]], "adsorbate": ["Si 0.75 -0.43 3.45", "C 2.30 0.57 3.28", "H 2.95 0.43 4.15", "H 2.09 1.63 3.19", "H 2.88 0.27 2.40", "C 1.10 -2.26 3.37", "H 0.17 -2.84 3.34", "H 1.68 -2.59 4.23", "H 1.67 -2.51 2.46", "C -0.19 0.00 5.00", "H 0.39 -0.25 5.89", "H -0.42 1.07 5.04", "H -1.14 -0.55 5.06", "O -0.23 0.02 2.15", "H -1.18 -0.12 2.26"], "nearest_atoms_of_the_slab": ["Cu 0.00 0.00 0.00", "Cu 2.53 0.00 -0.13", "Cu 1.26 -2.20 -0.12", "Cu -2.55 0.00 -0.14", "Cu -1.28 -2.19 -0.12", "Cu 3.77 2.18 -0.11", "Cu 2.51 -4.36 -0.11", "Cu 5.03 0.00 -0.10", "Cu -1.28 2.20 -0.12", "Cu 3.77 -2.18 -0.11", "Cu 1.26 2.20 -0.12", "Cu -0.01 -4.36 -0.11"]}}, "as_the_other_functionals_relaxed_it": {"rev-vdW-DF2": {"lattice_longer_by_percent": 1.3, "bond_from_its_O_to_Cu_ang": 2.22}, "vdW-DF2": {"lattice_longer_by_percent": 5.4, "binding": "Its O is near enough to the surface's Cu for a long or partial bond.", "distance_from_its_O_to_Cu_ang": 2.44}}, "orbital_levels_from_the_vacuum_eV": {"about": "An empty level within 1.2 eV of the vacuum is left out.", "r²SCAN+rVV10": {"free_adsorbate": {"highest_filled": -6.87}}}, "runs_below": "They are those on the slab with its adsorbate, and any that ran out of memory. The references' had like inputs, and are left out with their warnings. The first steps were stopped after six on purpose, which the DFT code can call a failure.", "run_times": ["relaxations with a learned potential, and not DFT (79 atoms): 20 s on one shared H100.", "search for poses with the learned potential PET-MAD-S 1.6.0 and D3 (79 atoms): 1,007 s on 16 vCPUs (AMD EPYC).", "r²SCAN+rVV10 first steps from several poses in the DFT code, 3 runs (79 atoms): 500 to 947 s each on 8 vCPUs (AMD EPYC).", "r²SCAN+rVV10 relaxation, 5 runs (79 atoms): 105 to 870 s each on 8 vCPUs (AMD EPYC).", "r²SCAN+rVV10 single point (79 atoms): 664 s on 16 vCPUs (AMD EPYC).", "rev-vdW-DF2 relaxation (79 atoms): 397 s on 8 vCPUs (AMD EPYC).", "rev-vdW-DF2 single point (79 atoms): 83 s on 16 vCPUs (AMD EPYC).", "vdW-DF2 relaxation (79 atoms): 833 s on 8 vCPUs (AMD EPYC).", "vdW-DF2 single point (79 atoms): 123 s on 16 vCPUs (AMD EPYC)."]}